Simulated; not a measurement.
{"series": "Ions by the loss of OMe from InHₙ(OMe), in the gas", "what_changes": "the number of H ligands, n", "about": "These values are gathered from the members' own records, and the series may have further members that aren't given here. A pair of members is compared in the methods that have both. The methods disagree on it if two put it in opposite orders, each by more than any stated margin, and it's otherwise too close to tell if one is within that margin. Signs are counted likewise. A percentage is null where the mean size is within the margin. Agreement between methods doesn't show that they're right.", "quantities": [{"quantity": "the threshold at 0 K of dissociative attachment, with the electron on what is lost, in eV", "methods_and_checks": ["A threshold is the least energy that an electron has to bring for the parts at rest, with no barrier or resonance calculated, and a negative one means that the step gives out energy. Single points in PySCF, in a triple-zeta basis with diffuse functions (quadruple zeta for CCSD(T)), on ωB97X-D3(BJ) structures, with a shared spin–orbit shift and, unless the value is vertical, zero-point energy. A member may never have been made. Each ion has the lowest form that any start reached. Other isomers weren't searched for, and may lie lower. Thresholds of attachment aren't checked against measurements."], "members": [{"member": "e⁻ + In(OMe) → In + OCH3⁻", "ωB97M-V": 1.89, "PBE0-D3(BJ)": 1.86, "r²SCAN-D4": 1.89, "B2GP-PLYP-D3(BJ)": 1.98, "CCSD(T)": 1.93}, {"member": "e⁻ + InH(OMe) → InH + OCH3⁻", "ωB97M-V": 0.3, "PBE0-D3(BJ)": 0.36, "r²SCAN-D4": 0.48, "B2GP-PLYP-D3(BJ)": 0.33, "CCSD(T)": 0.28}, {"member": "e⁻ + InH2(OMe) → InH2 + OCH3⁻", "ωB97M-V": 1.83, "PBE0-D3(BJ)": 1.75, "r²SCAN-D4": 1.73, "B2GP-PLYP-D3(BJ)": 1.88, "CCSD(T)": 1.88}], "agreement": {"margin": 0.05, "all methods": {"on_each_member's_sign": {"agree": 3, "disagree": 0}, "on_each_pair's_order": {"agree": 2, "disagree": 0, "too_close_to_tell": 1}}, "PBE0-D3(BJ) against ωB97M-V": {"on_each_member's_sign": {"agree": 3, "disagree": 0}, "on_each_pair's_order": {"agree": 3, "disagree": 0}, "mean_difference": -0.0167, "mean_absolute_difference_as_percent_of_the_mean_size": 4.2, "mean_absolute_difference_in_changes_between_members_as_percent_of_their_mean_size": 8.8}, "r²SCAN-D4 against ωB97M-V": {"on_each_member's_sign": {"agree": 3, "disagree": 0}, "on_each_pair's_order": {"agree": 3, "disagree": 0}, "mean_difference": 0.0267, "mean_absolute_difference_as_percent_of_the_mean_size": 7.0, "mean_absolute_difference_in_changes_between_members_as_percent_of_their_mean_size": 17.6}, "B2GP-PLYP-D3(BJ) against ωB97M-V": {"on_each_member's_sign": {"agree": 3, "disagree": 0}, "on_each_pair's_order": {"agree": 3, "disagree": 0}, "mean_difference": 0.0567, "mean_absolute_difference_as_percent_of_the_mean_size": 4.2, "mean_absolute_difference_in_changes_between_members_as_percent_of_their_mean_size": 3.8}, "CCSD(T) against ωB97M-V": {"on_each_member's_sign": {"agree": 3, "disagree": 0}, "on_each_pair's_order": {"agree": 2, "disagree": 0, "too_close_to_tell": 1}, "mean_difference": 0.0233, "mean_absolute_difference_as_percent_of_the_mean_size": 2.7, "mean_absolute_difference_in_changes_between_members_as_percent_of_their_mean_size": 4.4}}}, {"quantity": "the threshold at 0 K of dissociative ionisation, in eV", "methods_and_checks": ["A threshold is the least energy that an electron has to bring for the parts at rest, with no barrier or resonance calculated, and a negative one means that the step gives out energy. Single points in PySCF, in a triple-zeta basis with diffuse functions (quadruple zeta for CCSD(T)), on ωB97X-D3(BJ) structures, with a shared spin–orbit shift and, unless the value is vertical, zero-point energy. A member may never have been made. Each ion has the lowest form that any start reached. Other isomers weren't searched for, and may lie lower. The check that follows covers only the members that are marked as within it. On 16 measured thresholds of dissociative ionisation (of halomethanes, three hydrides and three carbonyls), ωB97M-V is off by a mean of 0.25 eV (2.1%), which passes the limit of 3% that was set beforehand, as do its trends."], "members": [{"member": "e⁻ + In(OMe) → In⁺ + OCH3 + 2 e⁻", "ωB97M-V": 9.11, "PBE0-D3(BJ)": 9.05, "r²SCAN-D4": 9.19, "B2GP-PLYP-D3(BJ)": 9.21, "CCSD(T)": 9.22}, {"member": "e⁻ + InH(OMe) → InH⁺ + OCH3 + 2 e⁻", "ωB97M-V": 9.78, "PBE0-D3(BJ)": 9.65, "r²SCAN-D4": 9.75, "B2GP-PLYP-D3(BJ)": 9.78, "CCSD(T)": 9.86}, {"member": "e⁻ + InH2(OMe) → InH2⁺ + OCH3 + 2 e⁻", "ωB97M-V": 9.95, "PBE0-D3(BJ)": 9.83, "r²SCAN-D4": 9.91, "B2GP-PLYP-D3(BJ)": 10.02, "CCSD(T)": 10.1}], "agreement": {"margin": 0.05, "all methods": {"on_each_member's_sign": {"agree": 3, "disagree": 0}, "on_each_pair's_order": {"agree": 3, "disagree": 0}}, "PBE0-D3(BJ) against ωB97M-V": {"on_each_member's_sign": {"agree": 3, "disagree": 0}, "on_each_pair's_order": {"agree": 3, "disagree": 0}, "mean_difference": -0.103, "mean_absolute_difference_as_percent_of_the_mean_size": 1.1, "mean_absolute_difference_in_changes_between_members_as_percent_of_their_mean_size": 8.3}, "r²SCAN-D4 against ωB97M-V": {"on_each_member's_sign": {"agree": 3, "disagree": 0}, "on_each_pair's_order": {"agree": 3, "disagree": 0}, "mean_difference": 0.00333, "mean_absolute_difference_as_percent_of_the_mean_size": 0.5, "mean_absolute_difference_in_changes_between_members_as_percent_of_their_mean_size": 14.3}, "B2GP-PLYP-D3(BJ) against ωB97M-V": {"on_each_member's_sign": {"agree": 3, "disagree": 0}, "on_each_pair's_order": {"agree": 3, "disagree": 0}, "mean_difference": 0.0567, "mean_absolute_difference_as_percent_of_the_mean_size": 0.6, "mean_absolute_difference_in_changes_between_members_as_percent_of_their_mean_size": 11.9}, "CCSD(T) against ωB97M-V": {"on_each_member's_sign": {"agree": 3, "disagree": 0}, "on_each_pair's_order": {"agree": 3, "disagree": 0}, "mean_difference": 0.113, "mean_absolute_difference_as_percent_of_the_mean_size": 1.2, "mean_absolute_difference_in_changes_between_members_as_percent_of_their_mean_size": 8.3}}}, {"quantity": "the threshold at 0 K of dissociative attachment, with the electron on what remains, in eV", "methods_and_checks": ["A threshold is the least energy that an electron has to bring for the parts at rest, with no barrier or resonance calculated, and a negative one means that the step gives out energy. Single points in PySCF, in a triple-zeta basis with diffuse functions (quadruple zeta for CCSD(T)), on ωB97X-D3(BJ) structures, with a shared spin–orbit shift and, unless the value is vertical, zero-point energy. A member may never have been made. Each ion has the lowest form that any start reached. Other isomers weren't searched for, and may lie lower. Thresholds of attachment aren't checked against measurements."], "members": [{"member": "e⁻ + In(OMe) → In⁻ + OCH3", "note": "One determinant may give only part of the spin–orbit lowering of the free In⁻, so thresholds that produce it may be too high.", "ωB97M-V": 3.11, "PBE0-D3(BJ)": 2.86, "r²SCAN-D4": 2.83, "B2GP-PLYP-D3(BJ)": 3.25, "CCSD(T)": 3.17}, {"member": "e⁻ + InH(OMe) → InH⁻ + OCH3", "ωB97M-V": 1.5, "PBE0-D3(BJ)": 1.36, "r²SCAN-D4": 1.42, "B2GP-PLYP-D3(BJ)": 1.59, "CCSD(T)": 1.53}, {"member": "e⁻ + InH2(OMe) → InH2⁻ + OCH3", "ωB97M-V": 1.93, "PBE0-D3(BJ)": 1.8, "r²SCAN-D4": 1.81, "B2GP-PLYP-D3(BJ)": 2.05, "CCSD(T)": 2.01}], "agreement": {"margin": 0.05, "all methods": {"on_each_member's_sign": {"agree": 3, "disagree": 0}, "on_each_pair's_order": {"agree": 3, "disagree": 0}}, "PBE0-D3(BJ) against ωB97M-V": {"on_each_member's_sign": {"agree": 3, "disagree": 0}, "on_each_pair's_order": {"agree": 3, "disagree": 0}, "mean_difference": -0.173, "mean_absolute_difference_as_percent_of_the_mean_size": 8.0, "mean_absolute_difference_in_changes_between_members_as_percent_of_their_mean_size": 7.5}, "r²SCAN-D4 against ωB97M-V": {"on_each_member's_sign": {"agree": 3, "disagree": 0}, "on_each_pair's_order": {"agree": 3, "disagree": 0}, "mean_difference": -0.16, "mean_absolute_difference_as_percent_of_the_mean_size": 7.3, "mean_absolute_difference_in_changes_between_members_as_percent_of_their_mean_size": 12.4}, "B2GP-PLYP-D3(BJ) against ωB97M-V": {"on_each_member's_sign": {"agree": 3, "disagree": 0}, "on_each_pair's_order": {"agree": 3, "disagree": 0}, "mean_difference": 0.117, "mean_absolute_difference_as_percent_of_the_mean_size": 5.4, "mean_absolute_difference_in_changes_between_members_as_percent_of_their_mean_size": 3.1}, "CCSD(T) against ωB97M-V": {"on_each_member's_sign": {"agree": 3, "disagree": 0}, "on_each_pair's_order": {"agree": 3, "disagree": 0}, "mean_difference": 0.0567, "mean_absolute_difference_as_percent_of_the_mean_size": 2.6, "mean_absolute_difference_in_changes_between_members_as_percent_of_their_mean_size": 3.1}}}]}